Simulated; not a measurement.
{"formula": "CuC8H16S4Br", "space_group": "I4", "property": "relaxed structure and formation energy", "method": {"name": "r²SCAN+rVV10", "program": "dft", "known_error": "On molecular and organic crystals with hydrogen in our tests, none with a Hubbard U, it put 14 formation energies 0.1 eV per atom below their measured enthalpies, and made volumes 5% too small, on average. Its competing phases and elements may have used any of our builds. Put on one zero, their energies agreed within 0.13 meV per atom in nine of ten, but about one magnetic run in fifty ended in another state."}, "notes": ["The hull is built from a list of measured and predicted phases of these elements, in the same method. Most of those were relaxed by a learned potential and then loosely by DFT, which in a few left the potential's cell as it was.", "In our tests the cohesive energies of 22 transition metals missed by 0.4 eV per atom on average, and a compound carries its elements' errors in proportion.", "The formation energy leaves out zero-point energy, which matters with so much hydrogen.", "The cohesive energy is relative to free atoms, and not to free molecules.", "An organic compound can lie far above the hull and still keep, since its bonds change only over high barriers.", "A label such as C1 counts that element's sites, in the structure's order.", "Our list of phases has no other structure of this formula, so none was compared.", "r²SCAN binds monovalent Cu in halides too weakly against divalent Cu and the metal, by 0.3 to 0.5 eV for each Cu atom in our tests against measurement. So it makes the real CuCl, CuBr and CuI unstable, and halides with less Cu too stable.", "r²SCAN+rVV10 puts Cu's and Ag's filled d levels too high, so such a compound's gap is typically 0.6 to 1.1 eV too narrow, and can close."], "structure": {"cell": {"a": 8.629, "c": 8.153}, "sites": [["Cu", "2a", 0, 0, 0.0127], ["C", "8c", 0.118, 0.3185, 0.2223], ["C", "8c", 0.1832, 0.7865, 0.285], ["H", "8c", 0.0864, 0.3935, 0.3248], ["H", "8c", 0.1165, 0.8493, 0.3779], ["H", "8c", 0.1112, 0.6855, 0.6369], ["H", "8c", 0.1793, 0.2708, 0.8377], ["S", "8c", 0.057, 0.7363, 0.1151], ["Br", "2a", 0, 0, 0.7102]], "relaxed_in": "r²SCAN+rVV10", "before_relaxation": {"source": "a measured one from the Crystallography Open Database", "space_group": "I4", "cell": {"a": 8.733, "c": 8.251}, "sites": [["Cu", "2a", 0, 0, 0], ["C", "8c", 0.1188, 0.315, 0.2223], ["C", "8c", 0.1789, 0.7885, 0.2836], ["H", "8c", 0.0916, 0.3805, 0.3159], ["H", "8c", 0.1202, 0.8499, 0.3631], ["H", "8c", 0.1236, 0.6842, 0.649], ["H", "8c", 0.1948, 0.2841, 0.8386], ["S", "8c", 0.0558, 0.7363, 0.1152], ["Br", "2a", 0, 0, 0.7066]]}}, "values": {"formation_energy_eV_per_atom": -0.139, "energy_above_hull_meV_per_atom": 66, "cohesive_energy_eV_per_atom": 4.04, "band_gap_eV": 2.58, "gap_is_direct": false, "least_direct_gap_eV": 2.66, "density_g_per_cm3": 2.1, "volume_Å3_per_atom": 10.12, "magnetic_order": "none", "dimensions_of_bonding": 0, "is_polar": true, "nearest_neighbours_Å": {"C–H": 1.09, "C–S": 1.81, "Cu–Br": 2.47}, "neighbours": {"Cu": "1 Br at 2.47 Å and 4 S at 2.47 Å [CuBrS₄ square pyramid]", "C1 and C2": "2 H at 1.09 Å (107 to 110° apart), 1 C at 1.52 Å and 1 S at 1.81 to 1.82 Å (C–C–S 109 to 115°)", "H1, H2, H3 and H4": "1 C at 1.09 Å", "S": "2 C at 1.81 and 1.82 Å (101° apart) and 1 Cu at 2.47 Å", "Br": "1 Cu at 2.47 Å"}, "lowest_mixture_of_other_formulas": [{"formula": "CH4", "space_group": "I-43m", "share_of_atoms": 0.667, "formation_energy_eV_per_atom": -0.258, "structure_is_from": "the Materials Project"}, {"formula": "CuS2Br", "space_group": "P2_1/c", "share_of_atoms": 0.133, "formation_energy_eV_per_atom": -0.247, "structure_is_by_analogy": true}, {"formula": "C", "share_of_atoms": 0.133}, {"formula": "S", "share_of_atoms": 0.067}], "energy_above_that_mixture_meV_per_atom": 66}, "measured": ["Measured at 150 K: a = 8.733 Å and c = 8.251 Å (Brooks et al., Journal of the Chemical Society, Dalton Transactions, 2001; COD 7010353). The relaxed volume is 3.5% smaller. In the measured cell, the relaxed fractional coordinates put every atom but H within 0.10 Å of its measured place, and every H within 0.18 Å. A measured place of H is often rough, above all where it was found with X-rays, which hardly see H and put it too near the atom that it is bonded to.", "Measured: volume 10.49 Å³/atom (150 K, diffraction)."], "notes_on_the_results": {"notes": ["DFT reaches this structure both by itself and after a learned potential has taken the relaxation's first steps. No distortion of lower symmetry was looked for, except any that an order of spins or orbitals brings, so the crystal may be unstable against one.", "The strongest bonds, judged by their lengths, form separate CuC₈H₁₆S₄Br groups, and the shortest contact between those is H–H at 2.37 Å. Between atoms other than H it is C–S at 3.51 Å.", "The formation energy is relative to fcc Cu, graphite, H₂ molecules, orthorhombic S₈ and solid Br₂.", "No moments survive from a start with parallel spins.", "The band gap is indirect, from the zone-boundary point k = (0.5, 0.5, 0) to a point near k = (0, 0, 0.44). The least direct gap lies at a point near k = (0, 0, 0.45). Here k is in the reciprocal axes of the conventional cell."]}, "run_times": {"relaxation_and_ground_state": ["The learned potential PET-MAD, first guess at the structure, which DFT may not use (30 atoms): 21 s on 4 vCPUs (AMD EPYC).", "r²SCAN+rVV10 single point (30 atoms, 3×3×3 k-mesh, spin-polarised): 8 s on 16 vCPUs (AMD EPYC).", "r²SCAN+rVV10 single point (30 atoms, 3×3×3 k-mesh, spin-polarised): 17 s on 4 vCPUs (AMD EPYC).", "r²SCAN+rVV10 relaxation, 4 runs (30 atoms): from 10 s (3×3×3 k-mesh, 8 steps) to 18 s (3×3×3 k-mesh, 12 steps) on 16 vCPUs (AMD EPYC), summing to 50 s.", "r²SCAN+rVV10 single point with band energies, 3 runs (30 atoms, 3×3×3 k-mesh): from 8 s (bands at 26 k-points) to 10 s (bands at 46 k-points) on 16 vCPUs (AMD EPYC), summing to 26 s.", "Together these used 25 vCPU-minutes."]}}